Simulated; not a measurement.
{"formula": "BaPd6In6", "space_group": "Immm", "property": "electric field gradients and quadrupole couplings", "method": {"name": "r²SCAN", "program": "our DFT code", "known_error": "In our tests on 74 crystals, 83 quadrupole couplings of various elements lay typically 10% from the measured ones, and within 25% four times in five, though small ones can be far off."}, "notes": ["The gradients are for atoms at rest. Vzz is the tensor's principal value of largest size. A coupling is the size of eQVzz/h, for the isotope's tabulated quadrupole moment Q (Stone, IAEA, INDC(NDS)-0833, 2021). A site's number counts its element's sites in the structure's order.", "Spin–orbit coupling is left out, which can move the gradients at and beside In. In our tests it moved some heavy elements' by next to nothing, and Bi's in Bi₂Se₃ by over half."], "caution": "Some of these results are doubtful; see the notes after them.", "values": {"sites": {"Ba": {"Vzz_1e21_V_per_m2": -4.63, "asymmetry": 0.65, "isotope": "137Ba", "quadrupole_coupling_size_MHz": 26.4, "highest_NQR_line_MHz": 14.1}, "Pd1": {"Vzz_1e21_V_per_m2": -6.44, "asymmetry": 0.44, "isotope": "105Pd", "quadrupole_coupling_size_MHz": 103, "highest_NQR_line_MHz": 29.8}, "Pd2": {"Vzz_1e21_V_per_m2": -5.88, "asymmetry": 0.74, "isotope": "105Pd", "quadrupole_coupling_size_MHz": 93.8, "highest_NQR_line_MHz": 25.9}, "In1": {"Vzz_1e21_V_per_m2": -4.2, "asymmetry": 0.78, "Vzz_axis": "along b (along its bonds to Ba and In)", "isotope": "115In", "quadrupole_coupling_size_MHz": 78.3, "highest_NQR_line_MHz": 12.4}, "In2": {"Vzz_1e21_V_per_m2": -12.7, "asymmetry": 0.76, "Vzz_axis": "along b", "isotope": "115In", "quadrupole_coupling_size_MHz": 237, "highest_NQR_line_MHz": 37.7}, "In3": {"Vzz_1e21_V_per_m2": -17.2, "asymmetry": 0.33, "Vzz_axis": "along b", "isotope": "115In", "quadrupole_coupling_size_MHz": 321, "highest_NQR_line_MHz": 53.0}}}, "structure": {"cell": {"a": 5.656, "b": 9.27, "c": 9.842}, "sites": [["Ba", "2a", 0, 0, 0], ["Pd", "4h", 0, 0.2592, 0.5], ["Pd", "8k", 0.25, 0.25, 0.25], ["In", "4g", 0, 0.3438, 0], ["In", "4i", 0, 0, 0.3463], ["In", "4j", 0.5, 0, 0.1869]], "relaxed_in": "r²SCAN", "starting_structure": "a calculated one from the Alexandria database"}, "ground_state": {"method": "r²SCAN", "program": "our DFT code", "energy_above_hull_meV_per_atom": 74, "magnetic_order": "none"}, "notes_on_the_results": {"notes": ["By Löwdin's projections, In1's p orbital along the axis of Vzz holds 0.68 electrons, and the two across it 0.62 each on average; In2's p orbital along the axis of Vzz holds 0.80 electrons, and the two across it 0.61 each on average; In3's p orbital along the axis of Vzz holds 0.83 electrons, and the two across it 0.60 each on average. These counts move charge from anions to cations, so they compare only between sites with like neighbours, and to about 0.03 electron. In our tests such counts followed large changes of a gradient, but not always those of about 10%.", "The gradient at Pd1 and Pd2 is what is left of large parts that cancel. In our repeats of gradients over 0.3 × 10²¹ V/m² that passed our other checks, our DFT code's and VASP's sizes differed by over a quarter at 3 of 36 sites of Pd and 12 of 55 of Pt.", "At Ba, Pd1 and Pd2, a coarser mesh of k-points may change the gradient by up to a quarter, or by 0.04 × 10²¹ V/m² where it is small."]}, "run_times": {"this_property": ["Our DFT code, r²SCAN single point with electric field gradients, 2 runs (13 atoms): 14 s (768 k-points) and 17 s (360 k-points) on 16 vCPUs.", "Our DFT code, r²SCAN single point (13 atoms, 360 k-points): 26 s on 16 vCPUs (Intel Xeon).", "Together these used 15 vCPU-minutes."]}}